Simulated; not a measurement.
{"formula": "EuRhH5", "space_group": "P2_12_12_1", "property": "relaxed structure and formation energy", "method": {"name": "r²SCAN", "program": "dft", "known_error": "On compounds other than oxides and halides in our tests, it missed measured formation enthalpies by 0.06 eV per atom and volumes by 1.6% on average. Its competing phases and elements may have used any of our builds. Put on one zero, their energies agreed within 0.13 meV per atom in nine of ten, but about one magnetic run in fifty ended in another state."}, "notes": ["A learned potential took the relaxation's first steps, and DFT finished it. No distortion of lower symmetry was looked for, except any that an order of spins or orbitals brings, so the crystal may be unstable against one.", "The hull is built from a list of measured and predicted phases of these elements, in the same method. Most of those were relaxed by a learned potential and then loosely by DFT, which in a few left the potential's cell as it was.", "In our tests the cohesive energies of 22 transition metals missed by 0.4 eV per atom on average, and a compound carries its elements' errors in proportion.", "The formation energy leaves out zero-point energy, which matters with so much hydrogen.", "A label such as H1 counts that element's sites, in the structure's order.", "The formation energy is relative to distorted bcc Eu (antiferromagnetic in r²SCAN), fcc Rh and H₂ molecules.", "Our list of phases has no other structure of this formula, so none was compared.", "r²SCAN can make the volume of a compound of divalent Eu 5% too small.", "r²SCAN can choose the wrong magnetic order in a metal."], "caution": "Some of these results are doubtful; see the notes after them.", "structure": {"cell": {"a": 4.582, "b": 4.895, "c": 12.229}, "sites": [["Eu", "4a", 0.2349, 0.1751, 0.3615], ["Rh", "4a", 0.2424, 0.178, 0.0927], ["H", "4a", 0.0316, 0.6532, 0.3241], ["H", "4a", 0.0419, 0.93, 0.6863], ["H", "4a", 0.0519, 0.3475, 0.9888], ["H", "4a", 0.1996, 0.8596, 0.0528], ["H", "4a", 0.2193, 0.5183, 0.6487]], "relaxed_in": "r²SCAN", "before_relaxation": {"source": "a guess, made by putting other elements into another crystal's structure, and relaxing or resizing it with learned potentials", "space_group": "P2_12_12_1", "cell": {"a": 4.611, "b": 4.855, "c": 12.294}, "sites": [["Eu", "4a", 0.235, 0.1737, 0.3622], ["Rh", "4a", 0.2436, 0.1766, 0.0933], ["H", "4a", 0.0246, 0.6434, 0.3215], ["H", "4a", 0.0289, 0.9171, 0.6853], ["H", "4a", 0.0472, 0.3441, 0.9905], ["H", "4a", 0.2091, 0.8525, 0.0546], ["H", "4a", 0.224, 0.5178, 0.649]]}}, "values": {"formation_energy_eV_per_atom": -0.509, "energy_above_hull_meV_per_atom": 0, "cohesive_energy_eV_per_atom": 3.27, "band_gap_eV": 0.0, "states_at_fermi_level_per_eV_per_atom": 0.12, "unenhanced_sommerfeld_coefficient_mJ_per_K2_per_mol_of_atoms": 0.28, "density_g_per_cm3": 6.29, "volume_Å3_per_atom": 9.8, "magnetic_order": "ferromagnetic", "kind_of_order_is_decided_in_this_method": true, "net_moment_μB_per_formula_unit": 7.0, "dimensions_of_bonding": 3, "is_polar": false, "nearest_neighbours_Å": {"Rh–H": 1.6, "Eu–H": 2.36}, "neighbours": {"Eu": "13 H at 2.36 to 3.01 Å and 6 Rh at 3.29 to 3.48 Å", "Rh": "6 H at 1.60 to 1.75 Å, 6 Eu at 3.29 to 3.48 Å and 2 Rh at 3.30 Å [RhH₆ octahedron, angles 82 to 103°]", "H1": "1 Rh at 1.62 Å and 3 Eu (1 at 2.56, 1 at 2.58 and 1 at 2.76 Å)", "H2, H4 and H5": "1 Rh at 1.60 to 1.65 Å and 2 Eu at 2.36 to 2.55 Å", "H3": "2 Rh at 1.74 and 1.75 Å (142° apart) and 1 Eu at 2.77 Å"}, "lowest_mixture_of_other_formulas": [{"formula": "EuRhH4", "space_group": "Cmcm", "share_of_atoms": 0.857, "formation_energy_eV_per_atom": -0.567, "structure_is_by_analogy": true}, {"formula": "H2", "share_of_atoms": 0.143}], "energy_above_that_mixture_meV_per_atom": -24}, "notes_on_the_results": {"notes": ["The states at the Fermi level are averaged over about 0.1 eV. Its bands overlap so little that this average may be what gives it most of them, so they and the Sommerfeld coefficient are only rough.", "Through its 13 H, Eu shares faces with 4 Eu and 3 Rh, edges with 4 Eu and 2 Rh, and corners with 2 Eu and 2 Rh. Through its 6 H, Rh shares faces with 3 Eu, edges with 2 Eu, and corners with 2 Eu and 2 Rh (Rh–H–Rh 142°).", "The relaxed crystal is itself among the listed phases, one built by analogy with a form of SrAlH₅.", "Any gap is under 0.05 eV, as the valence and conduction bands touch or nearly do. They are at most 0.02 eV apart. r²SCAN puts europium's filled 4f states too high, which often closes a gap, and then makes its magnetic order unreliable. In that functional the crystal's electrons nearly fill whole bands, so the real one may well be a semiconductor."]}, "run_times": {"relaxation_and_ground_state": ["The learned potential PET-OMat, first guess at the structure, which DFT may not use (28 atoms): 17 s on 4 vCPUs (Intel Xeon).", "r²SCAN single point (28 atoms, 40 k-points, spin-polarised): 57 s on 4 vCPUs (Intel Xeon).", "r²SCAN single point, 16 runs (spin-polarised): from 29 s (28 atoms, 168 k-points, light settings) to 2.2 min (56 atoms, 96 k-points, light settings) on 16 vCPUs, summing to 19 min.", "r²SCAN relaxation (28 atoms, 128 k-points, spin-polarised, 7 steps): 82 s on 16 vCPUs (Intel Xeon).", "r²SCAN single point with band energies, 5 runs (28 atoms, 336 k-points, spin-polarised): from 24 s (bands at 6 k-points) to 2.2 min (bands at 179 k-points) on 16 vCPUs, summing to 5.5 min.", "Together these used 7.0 vCPU-hours."]}}